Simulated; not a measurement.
{"material": "amorphous Mg₀.₇In₀.₃O₁.₁₅ on 4H-SiC", "family": "amorphous insulators on GaN and silicon carbide", "design": {"channel": "4H-SiC", "host": "Mg", "guest": "In", "share": 0.3, "nitrogen": 0}, "what": "one cell of amorphous Mg₀.₇In₀.₃O₁.₁₅", "formula": "In18Mg42O69", "method": "Quenched from the melt with the learned potential PET-MAD, which also gave the vibrations, and relaxed with its cell in r²SCAN (our DFT code). The gap with vibrations is from one snapshot, so its difference from the gap at rest is noisy. A gap is at Γ. It passes over one filled level for every 20 anions, and up to as many empty ones that are spread over fewer than ten atoms. The optical permittivity is from r²SCAN in VASP.", "check_against_measurements": {"summary": "Barriers for holes were compared with 18 photoemission values from three groups, mostly of simple oxides on GaN. A change of insulator within one group's values was 0.63 eV off, against 1.03 eV for predicting no change, but among the metal oxides alone it was hardly better than predicting no change. Barriers for electrons failed the same check (1.6 eV off, no better than no change), and oxynitrides, the interface's own dipole and the other properties are unchecked.", "properties": {"barrier for holes": {"bar": "missed, with an error in a change of 0.63 eV, where 0.5 was allowed and predicting no change gives 1.03", "least_change_taken_as_resolved": "0.65 eV"}}, "failed": {"barrier for electrons": "an error in a change of 1.63 eV, against a bar of 0.50 and 1.60 for predicting no change"}}, "known_limit": "Against 12 measured cases on GaN and SiC, ten of this method's conduction edges were within about 0.8 eV, as often high as low. MgO's was about 3 eV too low, and that of an oxide of Al and Ti 1.5 eV too high. So a change in the barrier for electrons between insulators was no better than predicting none.", "caveats": ["By our own rule, a cell is partly crystallised if its cations' strongest Bragg peak is over half a perfect crystal's. Glassy ones have 0.15 to 0.4 of it, and some lie between.", "The hybrid's gaps of these glasses can miss those of real films by about 2 eV either way. Silica's is 9.9 eV against a measured 8.9 (Afanas'ev and Stesmans, 2000), and MgO's barriers on GaN are 2.3 eV for holes and 0.1 for electrons, against a measured 1.2 and 2.8 (Supardan and colleagues, 2019)."], "quench_ps": 13.8, "partly_crystallised": false, "density_g_cm3": 4.356, "optical_permittivity_zz": 3.43, "gap_ev": {"r2scan": 2.286, "hse06": 3.256, "dielectric_dependent_pbe0": 4.365, "dielectric_dependent_pbe0_with_vibrations": 4.132}, "cations": {"In": {"anions_around": 4.889, "median_bond_angstrom": 2.122}, "Mg": {"anions_around": 4.69, "median_bond_angstrom": 2.025}}, "largest_force_left_ev_angstrom": 0.032, "structure_from_learned_potential": {"lattice_angstrom": [[11.695, 0.0, 0.0], [0.0, 11.695, 0.0], [0.0, 0.0, 11.695]], "sites_fractional": [["Mg", 0.1176, 0.9244, 0.8701], ["Mg", 0.8868, 0.6344, 0.5361], ["Mg", 0.2248, 0.9988, 0.3604], ["O", 0.0107, 0.7342, 0.4751], ["O", 0.2502, 0.7563, 0.5903], ["Mg", 0.1234, 0.8235, 0.1355], ["In", 0.6874, 0.2826, 0.8823], ["O", 0.5176, 0.8062, 0.0865], ["Mg", 0.2051, 0.3421, 0.0867], ["Mg", 0.7532, 0.0414, 0.8309], ["O", 0.5888, 0.3271, 0.5611], ["Mg", 0.2116, 0.6534, 0.0042], ["O", 0.6074, 0.0531, 0.2043], ["O", 0.6283, 0.6948, 0.2676], ["Mg", 0.6122, 0.7473, 0.4355], ["O", 0.5934, 0.195, 0.0076], ["In", 0.0421, 0.4691, 0.914], ["O", 0.7445, 0.9881, 0.9928], ["O", 0.83, 0.4801, 0.5735], ["O", 0.8732, 0.6611, 0.7032], ["O", 0.3884, 0.4076, 0.4521], ["O", 0.1275, 0.0817, 0.927], ["Mg", 0.938, 0.3932, 0.4791], ["In", 0.6996, 0.1918, 0.5957], ["Mg", 0.9337, 0.6801, 0.0989], ["O", 0.7791, 0.7091, 0.4343], ["O", 0.8238, 0.5508, 0.152], ["Mg", 0.3211, 0.7427, 0.4346], ["O", 0.7319, 0.4478, 0.852], ["Mg", 0.4917, 0.5282, 0.39], ["O", 0.1139, 0.3766, 0.4989], ["O", 0.9293, 0.5224, 0.3535], ["Mg", 0.0499, 0.0933, 0.2211], ["O", 0.3344, 0.1256, 0.4103], ["O", 0.2565, 0.8479, 0.8179], ["O", 0.7494, 0.1621, 0.4079], ["Mg", 0.4787, 0.6804, 0.6388], ["O", 0.0333, 0.8702, 0.7275], ["O", 0.4355, 0.9527, 0.6221], ["O", 0.4051, 0.6621, 0.8048], ["O", 0.9457, 0.2921, 0.3368], ["O", 0.5092, 0.2652, 0.3078], ["In", 0.886, 0.8402, 0.3752], ["Mg", 0.2921, 0.4863, 0.8528], ["O", 0.1957, 0.9783, 0.5434], ["O", 0.5589, 0.5349, 0.6639], ["Mg", 0.7241, 0.7288, 0.7337], ["Mg", 0.4399, 0.413, 0.0156], ["Mg", 0.679, 0.0236, 0.3476], ["Mg", 0.2438, 0.6828, 0.7386], ["In", 0.6778, 0.3082, 0.3282], ["In", 0.9064, 0.3972, 0.195], ["Mg", 0.8772, 0.9172, 0.083], ["O", 0.0963, 0.1304, 0.3846], ["O", 0.465, 0.6679, 0.4713], ["Mg", 0.5481, 0.5515, 0.8375], ["O", 0.9347, 0.961, 0.4998], ["Mg", 0.2259, 0.0704, 0.0727], ["O", 0.1117, 0.6354, 0.1405], ["O", 0.445, 0.4111, 0.8429], ["In", 0.4796, 0.1653, 0.1586], ["O", 0.3894, 0.0331, 0.076], ["O", 0.4209, 0.526, 0.2395], ["Mg", 0.4408, 0.9881, 0.4487], ["In", 0.2121, 0.1564, 0.5432], ["O", 0.6554, 0.6798, 0.8727], ["O", 0.6216, 0.7658, 0.6168], ["O", 0.2976, 0.5128, 0.0322], ["In", 0.4352, 0.401, 0.6555], ["In", 0.5147, 0.6379, 0.1446], ["O", 0.5448, 0.9174, 0.8674], ["In", 0.0577, 0.642, 0.3252], ["Mg", 0.3723, 0.3636, 0.2745], ["O", 0.8541, 0.1885, 0.8665], ["O", 0.1917, 0.3504, 0.8959], ["O", 0.1159, 0.2099, 0.6887], ["O", 0.7819, 0.7676, 0.0639], ["Mg", 0.245, 0.4882, 0.4842], ["Mg", 0.1159, 0.2994, 0.3408], ["O", 0.3728, 0.2969, 0.1122], ["Mg", 0.462, 0.1161, 0.6889], ["O", 0.9203, 0.6027, 0.9397], ["Mg", 0.8513, 0.4969, 0.738], ["In", 0.9467, 0.7532, 0.8411], ["O", 0.3554, 0.2372, 0.6296], ["Mg", 0.2912, 0.9042, 0.6642], ["Mg", 0.8884, 0.9269, 0.6614], ["Mg", 0.0966, 0.843, 0.567], ["O", 0.7585, 0.0278, 0.6545], ["Mg", 0.2554, 0.5517, 0.2067], ["O", 0.0029, 0.362, 0.0489], ["In", 0.7434, 0.1241, 0.107], ["In", 0.6107, 0.939, 0.6063], ["O", 0.2673, 0.4891, 0.6678], ["In", 0.2327, 0.1926, 0.827], ["O", 0.3738, 0.0995, 0.829], ["In", 0.4076, 0.8146, 0.9131], ["O", 0.8026, 0.8651, 0.8022], ["O", 0.2078, 0.399, 0.2514], ["O", 0.9812, 0.7844, 0.2323], ["O", 0.658, 0.4767, 0.3818], ["Mg", 0.497, 0.0645, 0.9327], ["Mg", 0.6685, 0.4713, 0.5536], ["O", 0.2265, 0.6164, 0.3693], ["Mg", 0.7623, 0.5927, 0.3088], ["O", 0.2834, 0.7924, 0.0606], ["O", 0.9215, 0.0841, 0.1165], ["O", 0.3494, 0.883, 0.3402], ["O", 0.5938, 0.9107, 0.4259], ["O", 0.136, 0.1973, 0.1303], ["Mg", 0.6788, 0.8377, 0.9391], ["O", 0.5507, 0.1078, 0.5332], ["O", 0.7561, 0.2957, 0.169], ["O", 0.5689, 0.5218, 0.0228], ["In", 0.9245, 0.1351, 0.4483], ["O", 0.1536, 0.6025, 0.8571], ["O", 0.6193, 0.1617, 0.7698], ["In", 0.742, 0.5773, 0.9924], ["Mg", 0.4545, 0.2401, 0.4706], ["Mg", 0.1329, 0.3832, 0.668], ["O", 0.1644, 0.971, 0.2008], ["O", 0.79, 0.9311, 0.257], ["Mg", 0.0054, 0.1859, 0.0077], ["Mg", 0.6682, 0.8365, 0.1806], ["O", 0.9891, 0.4059, 0.7564], ["Mg", 0.9511, 0.2417, 0.7372], ["Mg", 0.3803, 0.887, 0.1681], ["O", 0.0195, 0.8383, 0.9911], ["O", 0.8815, 0.2419, 0.5852]]}, "structure_after_r2scan": {"lattice_angstrom": [[11.796, -0.131, 0.18], [-0.131, 11.915, -0.087], [0.18, -0.087, 11.374]], "sites_fractional": [["Mg", 0.1122, 0.9329, 0.8709], ["Mg", 0.8875, 0.6289, 0.5282], ["Mg", 0.2283, 0.9959, 0.3588], ["O", 0.0054, 0.7406, 0.4737], ["O", 0.2362, 0.7627, 0.5873], ["Mg", 0.1269, 0.8262, 0.1298], ["In", 0.6905, 0.2815, 0.8847], ["O", 0.5285, 0.8068, 0.086], ["Mg", 0.2068, 0.3441, 0.0856], ["Mg", 0.7476, 0.0387, 0.8366], ["O", 0.5928, 0.3213, 0.5543], ["Mg", 0.2229, 0.6533, 0.0027], ["O", 0.6065, 0.0644, 0.2179], ["O", 0.6249, 0.6853, 0.2694], ["Mg", 0.6103, 0.7465, 0.4415], ["O", 0.5999, 0.1893, 0.0109], ["In", 0.0461, 0.4729, 0.9177], ["O", 0.7419, 0.9825, 0.9995], ["O", 0.8341, 0.4764, 0.5757], ["O", 0.8739, 0.6618, 0.7], ["O", 0.3926, 0.4081, 0.4526], ["O", 0.1299, 0.0881, 0.9334], ["Mg", 0.9452, 0.391, 0.4824], ["In", 0.6952, 0.1857, 0.5963], ["Mg", 0.9377, 0.6833, 0.095], ["O", 0.7761, 0.7065, 0.4363], ["O", 0.8304, 0.5511, 0.1518], ["Mg", 0.3208, 0.7404, 0.4356], ["O", 0.7294, 0.4459, 0.8501], ["Mg", 0.4989, 0.5302, 0.3882], ["O", 0.1176, 0.3653, 0.4984], ["O", 0.9349, 0.5257, 0.3588], ["Mg", 0.051, 0.081, 0.2222], ["O", 0.3353, 0.124, 0.4027], ["O", 0.2485, 0.8522, 0.8188], ["O", 0.751, 0.1601, 0.4067], ["Mg", 0.4809, 0.6702, 0.6437], ["O", 0.0257, 0.8821, 0.7278], ["O", 0.4264, 0.9586, 0.6262], ["O", 0.3965, 0.6664, 0.8018], ["O", 0.9476, 0.294, 0.3376], ["O", 0.5096, 0.2749, 0.3025], ["In", 0.8821, 0.8392, 0.3763], ["Mg", 0.2965, 0.4913, 0.8475], ["O", 0.1919, 0.9829, 0.5411], ["O", 0.562, 0.5314, 0.6588], ["Mg", 0.7253, 0.7262, 0.7289], ["Mg", 0.4383, 0.4143, 0.0136], ["Mg", 0.678, 0.0199, 0.356], ["Mg", 0.2391, 0.6833, 0.7332], ["In", 0.6776, 0.3042, 0.3335], ["In", 0.9063, 0.401, 0.2005], ["Mg", 0.8741, 0.916, 0.0858], ["O", 0.0927, 0.1284, 0.3849], ["O", 0.4604, 0.6663, 0.474], ["Mg", 0.5642, 0.5366, 0.8358], ["O", 0.9293, 0.9658, 0.4959], ["Mg", 0.235, 0.0807, 0.075], ["O", 0.1154, 0.6387, 0.1377], ["O", 0.4445, 0.4134, 0.8376], ["In", 0.4813, 0.1667, 0.1605], ["O", 0.3945, 0.0333, 0.0774], ["O", 0.421, 0.5279, 0.2393], ["Mg", 0.4426, 0.9876, 0.4477], ["In", 0.2055, 0.1597, 0.5374], ["O", 0.6558, 0.6751, 0.8726], ["O", 0.615, 0.7653, 0.6238], ["O", 0.3022, 0.5149, 0.0325], ["In", 0.4328, 0.4021, 0.6459], ["In", 0.5116, 0.6399, 0.1386], ["O", 0.5463, 0.9204, 0.8579], ["In", 0.0598, 0.6483, 0.3236], ["Mg", 0.376, 0.3667, 0.2713], ["O", 0.8472, 0.1867, 0.8713], ["O", 0.1951, 0.3543, 0.8936], ["O", 0.1126, 0.2096, 0.6926], ["O", 0.7842, 0.7628, 0.0618], ["Mg", 0.2432, 0.4798, 0.4715], ["Mg", 0.1158, 0.2882, 0.3228], ["O", 0.3719, 0.2927, 0.1063], ["Mg", 0.4556, 0.1214, 0.6861], ["O", 0.9216, 0.6026, 0.9325], ["Mg", 0.8587, 0.5004, 0.7427], ["In", 0.9396, 0.7598, 0.8393], ["O", 0.35, 0.2378, 0.6298], ["Mg", 0.281, 0.9071, 0.6604], ["Mg", 0.8817, 0.9323, 0.66], ["Mg", 0.0908, 0.8488, 0.5649], ["O", 0.7482, 0.0244, 0.6568], ["Mg", 0.2577, 0.5515, 0.2077], ["O", 0.0131, 0.364, 0.0549], ["In", 0.7455, 0.122, 0.1122], ["In", 0.5974, 0.9343, 0.6244], ["O", 0.2687, 0.4896, 0.6633], ["In", 0.2343, 0.1971, 0.8243], ["O", 0.3713, 0.1045, 0.8348], ["In", 0.4024, 0.8224, 0.9008], ["O", 0.7971, 0.8636, 0.8011], ["O", 0.2138, 0.4014, 0.2563], ["O", 0.9831, 0.7874, 0.2301], ["O", 0.6614, 0.4739, 0.3809], ["Mg", 0.4993, 0.0693, 0.9268], ["Mg", 0.6753, 0.463, 0.5545], ["O", 0.2241, 0.6167, 0.3698], ["Mg", 0.7592, 0.5916, 0.308], ["O", 0.2926, 0.7921, 0.0587], ["O", 0.9227, 0.0809, 0.1203], ["O", 0.3499, 0.8809, 0.3397], ["O", 0.5911, 0.9058, 0.4334], ["O", 0.1368, 0.2012, 0.1456], ["Mg", 0.6706, 0.8346, 0.9423], ["O", 0.5459, 0.1079, 0.5273], ["O", 0.7624, 0.2944, 0.1694], ["O", 0.5718, 0.5174, 0.0235], ["In", 0.9218, 0.1382, 0.4477], ["O", 0.1588, 0.5999, 0.8584], ["O", 0.612, 0.1627, 0.7726], ["In", 0.744, 0.5802, 0.9948], ["Mg", 0.4542, 0.2358, 0.4651], ["Mg", 0.1372, 0.3801, 0.6711], ["O", 0.1689, 0.9717, 0.1963], ["O", 0.7856, 0.9254, 0.2584], ["Mg", 0.0109, 0.1891, 0.0189], ["Mg", 0.6717, 0.8244, 0.1861], ["O", 0.9907, 0.4058, 0.7588], ["Mg", 0.949, 0.2435, 0.7415], ["Mg", 0.3896, 0.8882, 0.1653], ["O", 0.017, 0.8403, 0.9908], ["O", 0.8764, 0.2392, 0.5913]]}, "run_times": ["r²SCAN and HSE06 on the channel's crystal in our DFT code (8 atoms): 8 s on 16 vCPUs (Intel Xeon).", "melt, quench and vibrations of the glass with PET-MAD, 6 runs (129 atoms): 2,327 to 3,607 s each on 4 vCPUs (AMD EPYC).", "r²SCAN relaxation of the glass in our DFT code, 6 runs (129 atoms): 152 to 751 s each on 16 vCPUs (Intel Xeon).", "levels of the glass in our DFT code, once with HSE06 and twice with dielectric-dependent PBE0, 6 runs (129 atoms): 602 to 876 s each on 16 vCPUs (Intel Xeon).", "melt and quench of the insulator on the channel with PET-MAD, 10 runs (296 atoms): 1,279 to 1,688 s each on 16 vCPUs (AMD EPYC).", "r²SCAN relaxation of the stack in our DFT code, 10 runs (392 atoms): 241 to 1,007 s each on 16 vCPUs (Intel Xeon)."]}